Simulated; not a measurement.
{"formula": "Y2ScRhGa3Sn2", "space_group": "Amm2", "property": "relaxed structure and formation energy", "method": {"name": "r²SCAN", "program": "dft", "known_error": "On alloys and other crystals with few anions or none in our tests, it missed measured formation enthalpies by 0.05 eV per atom and volumes by 1.5% on average. Its competing phases and elements may have used any of our builds. Put on one zero, their energies agreed within 0.13 meV per atom in nine of ten, but about one magnetic run in fifty ended in another state."}, "notes": ["A learned potential took the relaxation's first steps, and DFT finished it. No distortion of lower symmetry was looked for, except any that an order of spins or orbitals brings, so the crystal may be unstable against one.", "The values with spin–orbit coupling rest on a further run, with no atom moved. All the others leave it out.", "The hull is built from a list of measured and predicted phases of these elements, in the same method. Most of those were relaxed by a learned potential and then loosely by DFT, which in a few left the potential's cell as it was.", "In our tests the cohesive energies of 22 transition metals missed by 0.4 eV per atom on average, and a compound carries its elements' errors in proportion.", "The states at the Fermi level are averaged over about 0.1 eV.", "A label such as Ga1 counts that element's sites, in the structure's order.", "Our list of phases has no other structure of this formula, so none was compared.", "r²SCAN puts grey tin, the reference for Sn, about 0.1 eV per atom too far below white tin, the metal (against the real difference in Mehl et al., arXiv:2010.07168). So a metal's formation energy can be about 0.1 eV too high for each Sn atom, as our fit to measured intermetallics also finds, with a wide scatter. That changes its energy above the hull only where elemental Sn is a competing phase."], "values": {"formation_energy_eV_per_atom": -0.754, "energy_above_hull_meV_per_atom": 54, "cohesive_energy_eV_per_atom": 4.39, "band_gap_eV": 0.0, "states_at_fermi_level_per_eV_per_atom": 0.37, "unenhanced_sommerfeld_coefficient_mJ_per_K2_per_mol_of_atoms": 0.88, "density_g_per_cm3": 6.79, "volume_Å3_per_atom": 20.98, "magnetic_order": "none", "formation_energy_with_spin_orbit_eV_per_atom": -0.755, "band_gap_with_spin_orbit_eV": 0.0, "states_at_fermi_level_with_spin_orbit_per_eV_per_atom": 0.38, "dimensions_of_bonding": 3, "is_polar": true, "nearest_neighbours_Å": {"Sc–Rh": 2.63, "Rh–Ga": 2.65, "Ga–Sn": 2.85, "Y–Rh": 2.86}, "neighbours": {"Y": "1 Rh at 2.86 Å, 4 Sn (2 at 3.10 and 2 at 3.13 Å), 6 Ga (2 at 3.21, 2 at 3.30 and 2 at 3.39 Å) and 1 Sc at 3.69 Å", "Sc": "1 Rh at 2.63 Å, 4 Sn at 3.00 Å, 4 Ga at 3.17 Å and 2 Y at 3.69 Å", "Rh": "1 Sc at 2.63 Å, 6 Ga (4 at 2.65 and 2 at 2.68 Å) and 2 Y at 2.86 Å", "Ga1": "2 Rh at 2.68 Å, 2 Ga at 2.74 Å, 2 Sn at 2.85 Å and 4 Y at 3.21 Å", "Ga2": "2 Rh at 2.65 Å, 2 Ga at 2.74 and 2.78 Å, 2 Sn at 2.86 and 2.89 Å, 2 Sc at 3.17 Å and 4 Y (2 at 3.30 and 2 at 3.39 Å)", "Sn": "3 Ga (1 at 2.85, 1 at 2.86 and 1 at 2.89 Å), 2 Sc at 3.00 Å and 4 Y (2 at 3.10 and 2 at 3.13 Å)"}, "shortest_distances_of_other_pairs_Å": {"Sn–Sn": 3.79, "Y–Y": 3.86}, "lowest_mixture_of_other_formulas": [{"formula": "YSn", "space_group": "Cmcm", "share_of_atoms": 0.32, "formation_energy_eV_per_atom": -0.853, "structure_is_by_analogy": true}, {"formula": "Sc3RhGa5", "space_group": "P-62m", "share_of_atoms": 0.29, "formation_energy_eV_per_atom": -0.812, "structure_is_by_analogy": true}, {"formula": "Y2Rh3Ga9", "space_group": "Cmcm", "share_of_atoms": 0.268, "formation_energy_eV_per_atom": -0.766, "structure_is_from": "the Materials Project"}, {"formula": "YSn2", "space_group": "Cmcm", "share_of_atoms": 0.072, "formation_energy_eV_per_atom": -0.639, "structure_is_from": "the Materials Project"}, {"formula": "Sc2Rh3Sn2", "space_group": "R3m", "share_of_atoms": 0.05, "formation_energy_eV_per_atom": -0.962, "structure_is_by_analogy": true}], "energy_above_that_mixture_meV_per_atom": 54}, "structure": {"cell": {"a": 4.272, "b": 12.098, "c": 7.307}, "sites": [["Y", "4d", 0, 0.1982, 0], ["Sc", "2a", 0, 0, 0.4264], ["Rh", "2a", 0, 0, 0.7866], ["Ga", "2b", 0.5, 0, 0.0082], ["Ga", "4e", 0.5, 0.1148, 0.6855], ["Sn", "4e", 0.5, 0.1565, 0.3]], "relaxed_in": "r²SCAN", "before_relaxation": {"source": "a calculated one from the Open Quantum Materials Database", "space_group": "Amm2", "cell": {"a": 4.285, "b": 12.186, "c": 7.333}, "sites": [["Y", "4d", 0, 0.1981, 0], ["Sc", "2a", 0, 0, 0.4215], ["Rh", "2a", 0, 0, 0.7856], ["Ga", "2b", 0.5, 0, 0.0125], ["Ga", "4e", 0.5, 0.1146, 0.6847], ["Sn", "4e", 0.5, 0.1577, 0.3007]]}}, "notes_on_the_results": {"notes": ["The formation energy is relative to hcp Y (ferromagnetic in r²SCAN, unlike the real metal; the moments lower that metal by about 40 meV per Y atom), hcp Sc (ferromagnetic in r²SCAN, unlike the real metal; the moments lower that metal by about 40 meV per Sc atom), fcc Rh, α-Ga and grey Sn.", "No lower state came from starting with parallel or opposed spins."]}, "run_times": {"relaxation_and_ground_state": ["The learned potential PET-MAD, first guess at the structure, which DFT may not use (9 atoms): 17 s on 4 vCPUs (AMD EPYC).", "r²SCAN single point, 9 runs (9 atoms): from 12 s (192 k-points, light settings) to 35 s (448 k-points) on 4 vCPUs (AMD EPYC), summing to 3.1 min.", "r²SCAN single point, 5 runs (18 atoms, spin-polarised, light settings): from 15 s (96 k-points) to 31 s (128 k-points) on 16 vCPUs (AMD EPYC), summing to 1.7 min.", "r²SCAN relaxation (9 atoms, 224 k-points, 6 steps): 13 s on 16 vCPUs (AMD EPYC).", "r²SCAN single point with band energies (9 atoms, 240 k-points, bands at 196 k-points): 29 s on 16 vCPUs (Intel Xeon).", "r²SCAN single point with density of states (9 atoms, 96 k-points, 768-point k-mesh for the density of states): 31 s on 4 vCPUs (AMD EPYC).", "r²SCAN+SOC single point with density of states (9 atoms, 96 k-points, 768-point k-mesh for the density of states): 36 s on 16 vCPUs (AMD EPYC).", "Together these used 64 vCPU-minutes."]}}